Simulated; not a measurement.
{"material": "amorphous SiO₂/largely crystalline HfO₂ with an oxide layer of 75% Ce and 25% Tc", "family": "dipole layers between amorphous silica and largely crystalline hafnia", "design": {"dopant": "Ce", "codopant": "Tc", "share": 25}, "added_cations_1e14_per_cm2": {"Ce": 5.44, "Tc": 1.81}, "method": "Learned potentials made this structure. NEP89 quenched the two films, and PET-MAD relaxed them, and then, with every mass set to 25 u, melted the middle of the stack at 5000 K, held it at 3200 K for 4.5 ps, cooled it to 1400 K in 9 ps and then to 100 K, and relaxed it. r²SCAN at 500 eV (PAW, Γ point, dipole correction) then relaxed it for up to 12 steps, towards 0.12 eV/Å. Atoms tagged 0 stayed where the potentials put them, and those tagged 2 moved as one body. The undoped stacks' and crystalline oxides' values were calculated beforehand in the DFT code, with the same PAW files. A threshold shift is the vacuum step of a blank, which is the same stack with a layer of HfO₂, less this stack's. In trials with Tc alone, no chain of bonds joined the silica to the hafnia in 8 of 11 cells. The shift of such a cell is that of two separate faces with the oxide between them, and not of a bonded gate stack.", "check_against_measurements": "This method missed its check: for six elements, differences between mean shifts were 0.32 V off, where 0.25 was allowed and predicting no change gives 0.44. That supports a large change's direction, and not its size. The other quantities are unchecked. No measured shift was compared for Ce. No measured shift was compared for Tc.", "limits": "There is no silicon channel, gate metal or fixed charge, and the layer was put at the interface by hand. The potentials have no explicit long-range electrostatics. PET-MAD's energies favour large dipoles more than r²SCAN's do, so it probably exaggerates differences between layers. The slab's free faces can set its gap. The melt's height is fixed by an assumed volume for each oxide, which the added thickness mostly repeats.", "note": "This is one small glass. Its step scatters from glass to glass by 0.6 to 1.2 V, depending on the layer, so only the mean of many is a prediction. A state's shares are as the DFT code divides it among the atoms, and another division would give other shares.", "zero_of_the_shifts": "The blank only adds HfO₂ to HfO₂, which should shift nothing, yet its vacuum step lies 0.26 ± 0.05 V from that of the stack with no layer, for an unknown cause. So the zero of these shifts is unsure by about that much, and those from the blank were mostly more negative than the measured ones.", "threshold_shift_of_all_cells_V": {"mean": -0.52, "standard_error": 0.061, "cells": 114, "mean_from_the_stack_with_no_layer": -0.253}, "r2SCAN": {"vacuum_step_hafnia_less_silica_eV": -0.695, "slab_gap_eV": 0.706, "highest_filled_state_shares": {"O": 0.95, "Si": 0.01, "Hf": 0.04, "Ce": 0.0, "Tc": 0.0}, "lowest_empty_state_shares": {"O": 0.03, "Si": 0.0, "Hf": 0.0, "Ce": 0.97, "Tc": 0.0}, "threshold_shift_V": -0.72, "largest_force_left_eV_per_angstrom": 0.37, "dopants": {"Ce": {"effective_coordination_number": 4.21, "oxygen_bond_angstrom": 2.172, "share_of_its_oxygens_on_Si": 0.48, "share_of_its_oxygens_on_Hf": 0.29}, "Tc": {"effective_coordination_number": 3.98, "oxygen_bond_angstrom": 1.713, "share_of_its_oxygens_on_Si": 0.0, "share_of_its_oxygens_on_Hf": 0.5}}, "Si_O_Si_bridges": 40, "oxygens_on_one_Si": 16, "O_O_bonds": 0}, "structure_from_the_learned_potentials": {"cell_angstrom": [10.5, 10.5, 30.0], "elements": "O O O O O Si Si O Si Si Si O Si Si O O O Si O Si Si O O Si Si Si O O O O O Si O O O O O O O O Si O O O Si O O O O O O O O Si O O O Si Si O Si Si Si O Si O Si O O O O O Hf O O O Hf O Hf O O O O O O O Hf O O O Hf Hf O O O O Hf O O O O O O Hf Hf O Hf O Hf O O Hf O O Hf Hf O O Hf O Hf O Hf O Hf O Hf O O Hf O Hf O O Hf O O O O O O O Hf Hf Ce O O O O Ce O O O O O O O O Ce O Tc O O Ce O Tc Ce O O O Ce", "tags": "101011000000111100101101001100010011001110100001010111001011010010110110211222221212112212212221212111111112222111222112211211122212121221211211111111111111111111111111111", "positions_angstrom": [[9.918, 7.588, 10.712], [6.463, 9.793, 5.125], [7.338, 2.953, 15.227], [7.145, 3.904, 5.506], [0.46, 1.582, 13.892], [9.393, 0.816, 8.918], [5.062, 9.721, 5.963], [4.737, 3.018, 6.049], [2.286, 0.317, 6.043], [1.471, 7.931, 7.312], [6.609, 5.971, 8.398], [3.157, 4.156, 7.779], [10.441, 0.645, 17.6], [9.783, 6.022, 11.241], [1.239, 8.086, 8.887], [2.297, 3.649, 12.547], [5.326, 6.929, 8.024], [5.747, 4.28, 6.241], [2.391, 8.141, 16.475], [3.699, 2.698, 7.239], [0.439, 8.719, 10.12], [4.497, 2.347, 11.076], [3.79, 0.089, 5.407], [2.223, 5.092, 11.84], [8.681, 3.822, 6.074], [6.807, 9.943, 8.392], [10.113, 10.077, 9.738], [4.348, 8.934, 11.476], [4.597, 8.189, 5.853], [6.177, 4.528, 7.792], [0.676, 4.201, 8.418], [3.671, 1.79, 9.828], [8.748, 3.639, 7.694], [8.982, 10.395, 5.186], [0.682, 5.671, 11.977], [6.682, 5.89, 10.002], [1.889, 9.407, 6.754], [8.011, 6.479, 7.677], [9.729, 2.25, 9.629], [7.766, 0.691, 8.88], [2.145, 4.083, 9.044], [4.516, 2.015, 8.458], [5.016, 8.882, 16.894], [9.978, 0.842, 7.402], [9.97, 1.032, 5.786], [5.452, 10.163, 7.502], [8.366, 7.775, 5.363], [2.28, 2.602, 9.693], [2.732, 6.909, 7.059], [1.645, 8.958, 11.214], [0.962, 0.732, 5.178], [3.413, 4.094, 18.714], [3.215, 0.263, 10.056], [3.011, 9.864, 11.378], [9.45, 2.54, 5.427], [2.49, 1.681, 6.916], [6.769, 8.276, 12.216], [7.912, 9.303, 5.704], [5.94, 9.386, 11.385], [6.364, 9.277, 9.797], [9.066, 6.73, 6.418], [5.579, 2.006, 12.247], [4.341, 6.862, 6.714], [4.889, 5.607, 5.809], [5.849, 2.218, 18.682], [9.337, 5.275, 5.736], [9.724, 3.75, 8.987], [4.797, 2.074, 13.692], [0.046, 7.358, 6.748], [3.243, 6.151, 12.495], [9.398, 4.89, 10.114], [7.828, 9.237, 7.338], [9.572, 9.392, 23.335], [3.819, 5.828, 21.1], [6.115, 3.766, 19.228], [0.184, 0.643, 23.056], [6.903, 7.642, 24.426], [5.752, 2.392, 24.865], [4.312, 2.39, 23.346], [2.944, 9.384, 24.808], [1.029, 4.43, 20.289], [0.5, 5.893, 24.871], [9.469, 6.32, 15.338], [5.752, 5.896, 24.865], [6.078, 0.461, 11.902], [6.897, 2.291, 21.214], [6.904, 4.143, 24.431], [2.942, 5.887, 24.819], [9.386, 9.514, 21.188], [0.185, 4.141, 23.059], [9.569, 2.393, 23.338], [10.267, 5.902, 19.56], [2.906, 0.641, 22.86], [5.432, 4.14, 23.049], [2.943, 2.383, 24.824], [4.42, 1.408, 19.067], [9.57, 5.893, 23.334], [4.05, 2.43, 21.325], [0.5, 2.39, 24.875], [9.285, 7.67, 19.222], [9.18, 5.884, 21.199], [1.738, 9.692, 20.849], [0.89, 2.014, 17.64], [3.093, 2.433, 17.69], [3.089, 7.792, 20.619], [9.74, 0.738, 19.14], [5.745, 7.18, 15.616], [5.433, 7.639, 23.04], [4.315, 5.889, 23.345], [2.91, 7.628, 22.86], [8.191, 2.396, 24.803], [7.642, 7.637, 20.502], [1.66, 5.782, 14.982], [6.579, 5.793, 20.769], [1.652, 7.638, 24.445], [1.65, 4.138, 24.451], [8.16, 4.142, 22.846], [5.233, 2.5, 17.162], [7.65, 4.05, 20.782], [8.159, 0.647, 22.846], [6.9, 0.643, 24.429], [5.45, 5.589, 16.835], [0.051, 2.697, 19.627], [8.191, 9.393, 24.796], [2.958, 3.999, 20.7], [9.476, 2.344, 21.206], [3.285, 0.591, 20.718], [2.907, 4.13, 22.867], [0.501, 9.39, 24.872], [4.317, 9.389, 23.337], [0.465, 5.484, 17.539], [1.652, 0.638, 24.447], [4.248, 9.362, 21.242], [0.188, 7.643, 23.051], [5.368, 5.836, 18.938], [5.752, 9.392, 24.859], [8.192, 5.896, 24.798], [0.405, 8.203, 13.833], [8.162, 7.64, 22.843], [6.897, 9.449, 20.596], [1.216, 7.305, 19.971], [5.43, 0.642, 23.044], [7.9, 0.646, 20.646], [0.195, 9.145, 19.744], [8.962, 1.638, 14.563], [7.427, 8.056, 15.238], [3.1, 0.376, 16.462], [2.496, 5.118, 10.216], [1.968, 2.04, 19.954], [6.411, 5.584, 12.063], [5.987, 5.702, 14.168], [3.11, 3.098, 15.791], [6.714, 7.204, 18.742], [4.24, 7.902, 14.545], [6.576, 3.296, 12.296], [7.127, 1.292, 18.821], [8.524, 10.371, 13.54], [9.117, 4.132, 19.207], [2.375, 7.828, 13.703], [2.818, 0.021, 12.83], [0.237, 5.322, 15.818], [3.181, 9.627, 18.895], [10.319, 3.724, 15.425], [5.482, 3.668, 15.325], [8.591, 6.087, 12.342], [3.373, 9.316, 17.207], [2.448, 1.991, 13.895], [0.731, 9.763, 17.836], [9.415, 0.683, 16.393], [3.909, 7.184, 18.928], [8.665, 8.316, 13.604]]}, "structure_after_r2SCAN": {"cell_angstrom": [10.5, 10.5, 30.0], "elements": "O O O O O Si Si O Si Si Si O Si Si O O O Si O Si Si O O Si Si Si O O O O O Si O O O O O O O O Si O O O Si O O O O O O O O Si O O O Si Si O Si Si Si O Si O Si O O O O O Hf O O O Hf O Hf O O O O O O O Hf O O O Hf Hf O O O O Hf O O O O O O Hf Hf O Hf O Hf O O Hf O O Hf Hf O O Hf O Hf O Hf O Hf O Hf O O Hf O Hf O O Hf O O O O O O O Hf Hf Ce O O O O Ce O O O O O O O O Ce O Tc O O Ce O Tc Ce O O O Ce", "tags": "101011000000111100101101001100010011001110100001010111001011010010110110211222221212112212212221212111111112222111222112211211122212121221211211111111111111111111111111111", "positions_angstrom": [[9.922, 7.574, 10.676], [6.463, 9.793, 5.125], [7.451, 2.85, 15.17], [7.145, 3.904, 5.506], [0.414, 1.623, 13.372], [9.386, 0.815, 8.914], [5.062, 9.721, 5.963], [4.737, 3.018, 6.049], [2.286, 0.317, 6.043], [1.471, 7.931, 7.312], [6.609, 5.971, 8.398], [3.157, 4.156, 7.779], [10.347, 0.54, 17.179], [9.778, 6.016, 11.206], [1.245, 8.089, 8.88], [2.454, 3.756, 12.487], [5.326, 6.929, 8.024], [5.747, 4.28, 6.241], [2.394, 8.114, 16.196], [3.699, 2.698, 7.239], [0.431, 8.717, 10.102], [4.547, 2.337, 11.046], [3.79, 0.089, 5.407], [2.236, 5.175, 11.778], [8.681, 3.822, 6.074], [6.807, 9.943, 8.392], [10.096, 10.068, 9.722], [4.348, 8.907, 11.41], [4.597, 8.189, 5.853], [6.177, 4.528, 7.792], [0.676, 4.201, 8.418], [3.674, 1.8, 9.826], [8.748, 3.639, 7.694], [8.982, 10.395, 5.186], [0.662, 5.613, 11.94], [6.698, 5.895, 10.005], [1.889, 9.407, 6.754], [8.011, 6.479, 7.677], [9.729, 2.246, 9.633], [7.757, 0.701, 8.87], [2.147, 4.106, 9.036], [4.516, 2.015, 8.458], [4.932, 9.003, 16.738], [9.978, 0.842, 7.402], [9.97, 1.032, 5.786], [5.452, 10.163, 7.502], [8.366, 7.775, 5.363], [2.3, 2.642, 9.72], [2.732, 6.909, 7.059], [1.633, 8.963, 11.184], [0.962, 0.732, 5.178], [3.371, 4.039, 18.453], [3.191, 0.282, 10.058], [3.008, 9.836, 11.346], [9.45, 2.54, 5.427], [2.49, 1.681, 6.916], [6.734, 8.196, 12.198], [7.912, 9.303, 5.704], [5.949, 9.341, 11.366], [6.4, 9.246, 9.788], [9.066, 6.73, 6.418], [5.585, 1.957, 12.236], [4.341, 6.862, 6.714], [4.889, 5.607, 5.809], [5.704, 2.033, 18.344], [9.337, 5.275, 5.736], [9.725, 3.743, 8.981], [4.74, 1.985, 13.639], [0.046, 7.358, 6.748], [3.236, 6.276, 12.389], [9.374, 4.884, 10.094], [7.828, 9.237, 7.338], [9.352, 9.26, 22.976], [3.638, 5.688, 20.758], [6.016, 3.583, 18.86], [-0.035, 0.51, 22.696], [6.683, 7.509, 24.067], [5.532, 2.26, 24.506], [4.093, 2.258, 22.986], [2.724, 9.251, 24.449], [0.823, 4.306, 19.948], [0.28, 5.76, 24.512], [9.477, 6.224, 15.101], [5.532, 5.763, 24.506], [6.083, 0.412, 11.89], [6.711, 2.136, 20.829], [6.684, 4.01, 24.072], [2.723, 5.754, 24.46], [9.174, 9.379, 20.78], [-0.035, 4.008, 22.7], [9.349, 2.26, 22.979], [10.098, 5.78, 19.202], [2.687, 0.508, 22.501], [5.212, 4.008, 22.69], [2.724, 2.25, 24.465], [4.264, 1.273, 18.75], [9.351, 5.76, 22.975], [3.849, 2.308, 20.974], [0.28, 2.257, 24.516], [9.088, 7.526, 18.772], [8.98, 5.769, 20.813], [1.492, 9.618, 20.468], [0.756, 1.931, 17.27], [2.967, 2.385, 17.396], [2.887, 7.653, 20.286], [9.594, 0.612, 18.698], [5.883, 7.17, 15.866], [5.214, 7.506, 22.681], [4.095, 5.756, 22.986], [2.69, 7.496, 22.5], [7.971, 2.263, 24.444], [7.463, 7.507, 20.022], [1.692, 5.778, 14.788], [6.419, 5.704, 20.264], [1.432, 7.505, 24.085], [1.43, 4.005, 24.092], [7.94, 4.01, 22.487], [5.083, 2.334, 16.832], [7.499, 3.883, 20.4], [7.94, 0.514, 22.487], [6.681, 0.51, 24.07], [5.253, 5.324, 16.552], [-0.133, 2.581, 19.23], [7.971, 9.26, 24.437], [2.732, 3.866, 20.402], [9.267, 2.219, 20.802], [3.073, 0.476, 20.388], [2.688, 3.997, 22.508], [0.281, 9.257, 24.513], [4.097, 9.256, 22.978], [0.447, 5.247, 17.259], [1.432, 0.506, 24.088], [4.021, 9.24, 20.894], [-0.032, 7.51, 22.691], [5.092, 5.595, 18.629], [5.532, 9.26, 24.499], [7.972, 5.764, 24.439], [0.486, 8.207, 13.8], [7.942, 7.508, 22.484], [6.684, 9.268, 20.166], [1.018, 7.206, 19.6], [5.21, 0.51, 22.684], [7.709, 0.481, 20.283], [0.002, 9.041, 19.339], [8.925, 1.693, 14.106], [7.503, 8.055, 15.249], [2.956, 0.395, 16.164], [2.492, 5.193, 10.155], [1.817, 1.98, 19.558], [6.419, 5.748, 12.098], [6.226, 5.699, 14.146], [2.96, 3.125, 15.563], [6.443, 7.044, 18.068], [4.404, 7.736, 14.598], [6.602, 3.218, 12.411], [6.962, 1.076, 18.456], [8.557, 10.32, 13.224], [8.946, 4.01, 18.817], [2.539, 7.89, 13.732], [2.85, -0.053, 12.822], [0.262, 5.218, 15.526], [2.997, 9.525, 18.63], [10.403, 3.641, 14.991], [5.557, 3.619, 15.101], [8.605, 6.1, 12.32], [3.266, 9.358, 16.948], [2.38, 2.015, 13.73], [0.647, 9.666, 17.452], [9.44, 0.566, 15.88], [3.765, 7.072, 18.612], [8.782, 8.319, 13.652]]}, "run_times": ["melt and quench of 2 cells with the learned potential PET-MAD, 64 runs (171 atoms): 2,659 to 7,281 s each on 4 vCPUs (AMD EPYC, Intel Xeon).", "r²SCAN relaxation, 127 runs (171 atoms): 703 to 15,956 s each on 16 vCPUs (AMD EPYC, Intel Xeon).", "HSE06 single point, 4 runs (171 atoms): 905 to 3,491 s each on 16 vCPUs (AMD EPYC, Intel Xeon).", "r²SCAN relaxation, with no result as it passed its time limit: 21,604 s on 16 vCPUs (AMD EPYC)."]}